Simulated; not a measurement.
{"formula": "C7H15NO3", "space_group": "P2_1", "property": "Bader charges", "method": {"name": "r²SCAN+rVV10, with Bader's analysis of the density", "program": "our DFT code", "known_error": "In our tests on over 100 crystals, our DFT code's and VASP's mean charges of an element differed by 0.01 e in the median, and by about 0.3 e at most, in perchlorates, where our DFT code's match a calculation with all the electrons."}, "notes": ["Sites are numbered by element in the order of the structure's list, and are given only where an element's atoms differ by 0.05 e or more.", "A Bader charge is not an oxidation state: in a salt it's usually smaller, and in an alloy it also counts how the atoms share the space.", "Our own script averages the atoms' charges, and gives any maximum of the density on a bond between two like atoms of a non-metal or metalloid to those atoms.", "The remaining notes are on the crystal's structure and ground state.", "In a crystal of molecules, the gap in r²SCAN+rVV10 was typically 35 to 45% narrower than by G₀W₀ in our tests."], "structure": {"cell": {"a": 7.494, "b": 5.676, "c": 9.286, "beta": 98.31}, "sites": [["C", "2a", 0.0828, 0.0021, 0.1335], ["C", "2a", 0.1783, 0.0259, 0.7133], ["C", "2a", 0.209, 0, 0.4454], ["C", "2a", 0.2724, 0.9055, 0.5983], ["C", "2a", 0.3047, 0.8519, 0.3431], ["C", "2a", 0.303, 0.7056, 0.0964], ["C", "2a", 0.4014, 0.1056, 0.1543], ["H", "2a", 0.0118, 0.3672, 0.8414], ["H", "2a", 0.0603, 0.1679, 0.1869], ["H", "2a", 0.073, 0.0293, 0.0164], ["H", "2a", 0.0627, -0.0258, 0.4194], ["H", "2a", 0.1423, 0.3304, 0.3968], ["H", "2a", 0.2033, 0.5743, 0.1154], ["H", "2a", 0.2452, 0.7157, 0.6004], ["H", "2a", 0.2586, 0.6712, 0.3494], ["H", "2a", 0.2867, 0.7577, -0.0177], ["H", "2a", 0.3876, 0.2505, 0.2281], ["H", "2a", 0.3682, 0.1578, 0.0408], ["H", "2a", 0.4178, 0.9327, 0.6223], ["H", "2a", 0.4508, 0.8588, 0.3747], ["H", "2a", 0.4402, 0.6448, 0.1328], ["H", "2a", 0.4637, 0.5298, 0.8237], ["O", "2a", -0.0095, 0.4941, 0.2945], ["O", "2a", 0.2707, 0.1461, 0.8096], ["O", "2a", 0.2516, 0.2431, 0.4404], ["N", "2a", 0.2708, 0.9188, 0.1833]], "relaxed_in": "r²SCAN+rVV10", "starting_structure": "a measured one from the Crystallography Open Database"}, "values": {"mean_charges_e": {"C": 0.45, "H": 0.11, "O": -1.27, "N": -1.03}, "charges_of_unlike_sites_e": {"C1": 0.19, "C2": 1.73, "C3": 0.57, "C4": -0.02, "C5": 0.22, "C6": 0.21, "C7": 0.21, "H1": 0.12, "H2": 0.1, "H3": 0.07, "H4": 0.03, "H5": 0.64, "H6": 0.08, "H7": 0.03, "H8": 0.09, "H9": 0.06, "H10": 0.08, "H11": 0.11, "H12": 0.02, "H13": 0.08, "H14": 0.12, "H15": 0.07, "O1": -1.3, "O2": -1.29, "O3": -1.21}, "mean_basin_volumes_Å3": {"C": 7.7, "H": 5.5, "O": 16.9, "N": 7.3}}, "ground_state": {"method": "r²SCAN+rVV10", "program": "our DFT code", "energy_above_hull_meV_per_atom": 139, "magnetic_order": "none"}, "notes_on_the_results": {"notes": ["The remaining notes are on the crystal's structure and ground state.", "Its volume ends 7% smaller and its cell's b ends 7% shorter than in the measured structure from which it began. The calculation leaves out thermal and zero-point expansion."]}, "run_times": {"this_property": ["Our DFT code, r²SCAN+rVV10 single point with Bader charges (52 atoms, 100 k-points): 33 s on 16 vCPUs (AMD EPYC)."]}}